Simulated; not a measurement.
{"formula": "Cs2Mg3GeAs4", "space_group": "C222", "property": "electric field gradients and quadrupole couplings", "method": {"name": "r²SCAN+rVV10", "program": "dft", "known_error": "In our tests on 74 crystals, 83 quadrupole couplings of various elements lay typically 10% from the measured ones, and within 25% four times in five, though small ones can be far off."}, "notes": ["The gradients are for atoms at rest. Vzz is the tensor's principal value of largest size. A coupling is the size of eQVzz/h, for the isotope's tabulated quadrupole moment Q (Stone, IAEA, INDC(NDS)-0833, 2021). A site's number counts its element's sites in the structure's order."], "caution": "The crystal's structure or ground state is in some doubt; see the notes after the results.", "structure": {"cell": {"a": 6.153, "b": 14.983, "c": 6.146}, "sites": [["Cs", "4k", 0.25, 0.25, 0.2483], ["Mg", "2a", 0, 0, 0], ["Mg", "2b", 0, 0.5, 0], ["Mg", "2c", 0.5, 0, 0.5], ["Ge", "2d", 0, 0, 0.5], ["As", "8l", 0.2334, 0.0987, 0.7332]], "relaxed_in": "r²SCAN+rVV10", "starting_structure": "a calculated one, made by putting other elements into a structure from the Materials Project or the Crystallography Open Database and relaxing it with the learned potential PET-OMat"}, "values": {"sites": {"Cs": {"Vzz_1e21_V_per_m2": -4.47, "asymmetry": 0.57, "isotope": "133Cs", "quadrupole_coupling_size_MHz": 0.371, "highest_NQR_line_MHz": 0.077}, "Mg1": {"Vzz_1e21_V_per_m2": -0.44, "asymmetry": 0.49, "isotope": "25Mg", "quadrupole_coupling_size_MHz": 2.12, "highest_NQR_line_MHz": 0.609}, "Mg2": {"Vzz_1e21_V_per_m2": 1.39, "asymmetry": 0.0, "isotope": "25Mg", "quadrupole_coupling_size_MHz": 6.67, "highest_NQR_line_MHz": 2.0}, "Mg3": {"Vzz_1e21_V_per_m2": -0.44, "asymmetry": 0.49, "isotope": "25Mg", "quadrupole_coupling_size_MHz": 2.11, "highest_NQR_line_MHz": 0.607}, "Ge": {"Vzz_1e21_V_per_m2": 0.61, "asymmetry": 0.03, "isotope": "73Ge", "quadrupole_coupling_size_MHz": 2.88, "highest_NQR_line_MHz": 0.48}, "As": {"Vzz_1e21_V_per_m2": 21.9, "asymmetry": 0.25, "Vzz_axis": "towards a neighbouring Ge", "isotope": "75As", "quadrupole_coupling_size_MHz": 164, "highest_NQR_line_MHz": 83.0}}}, "ground_state": {"method": "r²SCAN+rVV10", "program": "dft", "energy_above_hull_meV_per_atom": 0, "magnetic_order": "none"}, "notes_on_the_results": {"notes": ["By Löwdin's projections, As's p orbital along the axis of Vzz holds 1.12 electrons, and the two across it 1.58 each on average. These counts move charge from anions to cations, so they compare only between sites with like neighbours, and to about 0.03 electron. In our tests such counts followed large changes of a gradient, but not always those of about 10%.", "The remaining notes are on the crystal's structure and ground state.", "At its size, the gap in r²SCAN+rVV10 is typically 20 to 40% too narrow, by our tests, and can be under half the real one."]}, "run_times": {"this_property": ["r²SCAN+rVV10 single point with electric field gradients (10 atoms, 144 k-points): 31 s on 4 vCPUs (Intel Xeon).", "r²SCAN+rVV10 single point (10 atoms, 144 k-points): 50 s on 4 vCPUs (Intel Xeon).", "Together these used 5.4 vCPU-minutes."]}}